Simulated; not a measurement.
{"formula": "Fe2Mo3O8", "space_group": "Cmc2_1", "property": "the gap and the moments in a hybrid functional", "method": {"name": "a repeat of a hybrid functional, starting from the crystal as relaxed in r²SCAN+U (U = 2.5 eV on Fe and 2.7 eV on Mo)", "program": "VASP 6.6.1", "settings": {"hybrid": "HSE06"}, "the_first_calculation_was_run_in": "HSE06", "as_run": ["HSE06 couldn't be repeated in VASP. The electrons did not reach self-consistency."], "the_first_calculation_in_general": "Bands and any moments are made self-consistent in the hybrid from the ground state's magnetic order, with atoms held and without spin–orbit coupling. The less a crystal screens, the more exact exchange it needs. In our tests against 125 nonmagnetic solids' measured gaps, HSE06 was mostly nearer where PBE0 gave under 5 eV, which averaged 0.5 too wide. PBE0 was nearer above. Beyond 6.5 eV both fell short. Our DFT code gives the levels and the moments, and our own scripts find the band edges among them.", "caveats": ["Those differ slightly, which adds to the error of any difference between the runs, and can by itself fail a check."]}, "structure": {"cell": {"a": 5.778, "b": 10.014, "c": 10.13}, "sites": [["Fe", "4a", 0, 0.1684, 0], ["Fe", "4a", 0, 0.1685, 0.4403], ["Mo", "4a", 0, 0.3548, 0.7371], ["Mo", "8b", 0.2182, 0.4275, 0.2373], ["O", "4a", 0, 0.0152, 0.8528], ["O", "4a", 0, 0.1654, 0.6345], ["O", "4a", 0, 0.3333, 0.1218], ["O", "4a", 0, 0.4996, 0.3775], ["O", "8b", 0.2342, 0.2449, 0.8471], ["O", "8b", 0.2496, 0.0826, 0.1229]], "relaxed_in": "r²SCAN+U (U = 2.5 eV on Fe and 2.7 eV on Mo)", "starting_structure": "a measured one from the Crystallography Open Database"}, "values": {}, "notes_on_the_results": {"notes": ["HSE06 couldn't be repeated in VASP. The electrons did not reach self-consistency."]}, "run_times": {"this_calculation": ["VASP, HSE06 single point with band energies and its r²SCAN start, with its SCF unconverged, 2 runs (26 atoms, 3 k-points, bands at 3 k-points, spin-polarised, light settings): 64 min to 2.1 h each on 16 vCPUs (AMD EPYC)."]}}